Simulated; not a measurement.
{"fragment": "CCO", "formula": "C2O", "covered_by": "O*, 8 in the cell, or 7.9 a nm²", "face": "Rh(111)", "about": "Part of a network of reactions for the thermal atomic layer deposition of Rh on itself. The slab was cut from the crystal at rev-vdW-DF2's lattice (a = 3.811 Å), and is 6.6 Å thick, with its lowest 50% of atoms held. In rev-vdW-DF2's tests of this slab with Cl, CO and an adatom, a finer k-mesh than the energies' moved an energy of adsorption by up to 0.01 eV (0.6%), a wider cell (where the site was the same) by 0.04 eV (2.1%), and more held layers by 0.06 eV (3.0%), where the percentages are of those energies' mean size. The clean slab has no moment in rev-vdW-DF2, but r²SCAN+rVV10 has a magnetic state that is 3 meV an atom lower, which isn't used.", "method": "Plane-wave PAW DFT in our DFT code. rev-vdW-DF2 made the structures and vibrations, from starts that learned potentials proposed, and r²SCAN+rVV10, optB88-vdW and RPBE are single points on those structures. optB88-vdW is close kin to rev-vdW-DF2, so their agreement shows little. RPBE has no dispersion, so it binds large fragments too weakly, to the slab and to each other. A star marks what is adsorbed. Energies are electronic, with no zero-point energy unless they say so. PET-MAD ran with D3 dispersion. The slab is Rh64, with its lowest 32 atoms held, in a cell of 1.01 nm² by 22.5 Å, with a dipole correction. Its k-mesh is 2×2 shifted for structures and 3×3 shifted for energies, which are extrapolated from a Gaussian smearing of 0.2 eV. Each energy had a search for lower electronic states. rev-vdW-DF2's also tested for a magnet, and the other methods have spin only where it found one. In a bond or a structure the slab's atoms are marked (s) and the layer's (l), and z is from the slab's highest atom under the layer alone. Atoms count as bonded within 1.22 times the sum of their covalent radii plus 0.1 Å, and hollows of different stacking aren't told apart. Wavenumbers are with the slab held still, so by the reduced mass the stretch of a bond to one of its atoms is too low, by up to about half where that atom is much the lighter. The layer is held still too, so the stretch of a heavy atom's bond to one of its light atoms can be several times too low. The layer's copies are spectators, and whatever the equation names is added to them. Every structure has that same count, which stay whole on the slab but are arranged anew, and its energy is taken against the layer alone, as its own search arranged it, which needn't be the lowest way. What is added can squeeze the spectators into the rest of a small cell, which can cost more than on a wide face at this coverage. Only a metal atom that is added, bare or in a complex, may bond to spectators, and not if one of its ligands is their like. Any other bond to one counts as another species, and so as another step. Whether such a layer would form, or last at a process's temperature, isn't tested here.", "the_layer_alone_in_rev-vdW-DF2": {"copies_by_their_bonds": {"O to 3 Rh": 8}}, "known_errors": ["Against 9 binding energies of H, O and small molecules on Ru, Rh and Ir, derived from measurements, the mean absolute error was 0.33 eV (29% of the mean size) in rev-vdW-DF2, 0.49 (43%) in r²SCAN+rVV10, 0.33 (29%) in optB88-vdW and 0.29 (25%) in RPBE. In rev-vdW-DF2, all of them were too strong. RPBE's error is mostly that of NH₃ and two alkanes, which it binds too weakly or not at all. In rev-vdW-DF2, 7 differences between them of over 0.2 eV (0.61 on average) were 25% off, and 100% had the right sign. So rev-vdW-DF2 missed our pass mark (0.2 eV and 25%, with differences under 50% off and 85% right in sign). Trends between faces are barely tested. No measured case had a halogen, a precursor or a large ligand, or was on Mo or a compound.", "No measured case had B, Si, P, a bare cluster or a C–C scission, and the error in an energy of formation grows with each atom.", "That check is of clean faces. Among spectators only two values were checked, water's binding among O on Ru and CO's barrier to burning among O on Rh (with 0.44 of a layer, against the measured 0.5), and the mean absolute error was 0.18 eV (20% of the mean size) in rev-vdW-DF2, 0.33 (37%) in r²SCAN+rVV10, 0.18 (21%) in optB88-vdW and 0.27 (30%) in RPBE. These are too few for a pass.", "A lower arrangement may exist. A fragment that is no step's reactant has seldom had such a start.", "Of 161 random states and tops on covered faces, a search twice as long from another seed found one lower by over 0.1 eV for 29 (18%), by 1.12 eV at most, and only a higher one for 25. It found one for 1 of the 2 that had none.", "In 14 random cases with no spin in the narrower cells, VASP's r²SCAN+rVV10 gave the saddles' heights over their two ends within 0.008 eV of this program's on average (1.0% of their mean size), and 0.04 eV at worst."], "search": "The learned potential PET-MAD relaxed 56 starts, and then 48 changes to the lowest. Some were set aside, as it bonded to a spectator (3 starts); a spectator rose out of contact with the slab (2 starts). Another learned potential relaxed the lowest again. DFT relaxed 5 of the proposed structures.", "reaction": "2 CH4(g) + H2O(g) → CCO* + 5 H2(g)", "its_energy_eV": {"covered": {"rev-vdW-DF2": 3.9, "r²SCAN+rVV10": 4.24, "optB88-vdW": 3.88, "RPBE": 4.61, "range": "0.73 eV, 18% of their mean size (0.36 eV without RPBE)", "signs": "agree"}, "clean": {"rev-vdW-DF2": 2.8, "r²SCAN+rVV10": 3.14, "optB88-vdW": 2.76, "RPBE": 3.44}}, "rise_from_the_clean_face_eV": {"rev-vdW-DF2": 1.11, "r²SCAN+rVV10": 1.1, "optB88-vdW": 1.12, "RPBE": 1.17, "range": "0.07 eV, 6% of their mean size (0.02 eV without RPBE)", "signs": "agree"}, "in_rev-vdW-DF2": {"bonded": "C to 3 Rh", "bonded_on_the_clean_face": "C to 3 Rh", "bonds_to_the_slab_Å": {"C1–Rh(s)": [2.01, 2.01, 2.01]}, "own_bonds_Å": {"C1–C2": 1.34, "C2–O3": 1.16}, "bader_charge_e": -0.18, "bader_charges_e": {"C1": -0.14, "C2": 0.96, "O3": -1.0}, "work_function_eV": {"the_layer_alone": 6.42, "with_it": 6.08}, "wavenumbers_cm-1": "45 46 313 349 359 583 592 1199 2090", "to_the_nearest_spectators_Å": ["C1–O(l) 3.11", "C1–O(l) 3.11", "C1–O(l) 3.14"], "structure_Å": "C1 0.00 0.00 1.27; C2 -0.01 -0.01 2.61; O3 -0.03 -0.01 3.77; Rh(s) -1.33 -0.79 -0.01; Rh(s) 0.05 1.54 -0.02; Rh(s) 1.32 -0.81 -0.02; O(l) 2.66 -1.60 1.20; O(l) 0.11 3.11 1.21; O(l) -2.69 -1.61 1.22"}, "run_times": ["a search for a fragment's layers with the learned potential PET-MAD (84 atoms): 712 s on 16 vCPUs (AMD EPYC).", "anneals by molecular dynamics, and relaxations with a learned potential, and not DFT (72 atoms): 113 s on one shared H100.", "relaxations with a learned potential, and not DFT, 2 runs (72 to 75 atoms): 1 to 2 s each on one shared H100.", "rev-vdW-DF2 relaxation of a slab in our DFT code, 10 runs (72 to 75 atoms): 29 to 478 s each on 16 vCPUs (AMD EPYC, Intel Xeon).", "rev-vdW-DF2 single point on a slab in our DFT code, with a search for lower electronic states, 3 runs (72 to 75 atoms): 22 to 251 s each on 16 vCPUs (AMD EPYC).", "a search for a fragment's poses with the learned potential PET-MAD (67 atoms): 142 s on 16 vCPUs (AMD EPYC).", "a search for a fragment's poses among spectators with the learned potential PET-MAD (75 atoms): 218 s on 16 vCPUs (AMD EPYC).", "r²SCAN+rVV10 single point on a slab in our DFT code, with a search for lower electronic states, 2 runs (72 to 75 atoms): 107 to 276 s each on 16 vCPUs (AMD EPYC, Intel Xeon).", "optB88-vdW single point on a slab in our DFT code, with a search for lower electronic states, 2 runs (72 to 75 atoms): 33 to 54 s each on 16 vCPUs (AMD EPYC).", "RPBE single point on a slab in our DFT code, with a search for lower electronic states, 2 runs (72 to 75 atoms): 30 to 42 s each on 16 vCPUs (AMD EPYC).", "rev-vdW-DF2 force constants of an adsorbate by finite differences in our DFT code (75 atoms): 237 s on 16 vCPUs (AMD EPYC)."]}